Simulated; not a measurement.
{"formula": "Hf", "space_group": "P6_3/mmc", "property": "dilute substitutional solute", "of": {"solute": "Rh"}, "method": {"name": "r²SCAN supercell, relaxed in a fixed cell and corrected for its strain", "program": "dft", "known_error": "In pure non-magnetic metals, plain r²SCAN missed 22 measured heats of solution by 0.13 eV on average and up to 0.5, 32 changes of volume by 0.6 Å³ and up to 3.8, with transition metals' the worst, and 18 bindings with a vacancy by 0.07 eV and up to 0.2, and all three heats at saturation were 0.3 to 0.7 eV too high."}, "notes": ["One atom of Rh took the place of one of Hf in a supercell of 48 atoms that repeats every 10.1 Å, and the atoms were relaxed in the fixed cell.", "No site between the atoms was calculated. Each relaxation kept its starting symmetry, so a lower form with less would have been missed. Zero-point motion and the entropy of vibrations are left out.", "The values leave out spin–orbit coupling."], "caution": "The crystal's structure or ground state is in some doubt; see the notes after the results.", "structure": {"cell": {"a": 3.198, "c": 5.047}, "sites": [["Hf", "2c", "1/3", "2/3", 0.25]], "relaxed_in": "r²SCAN", "starting_structure": "a measured one from the Crystallography Open Database"}, "values": {"replaces": "Hf", "heat_of_solution_from_its_element_eV": -0.29, "heat_of_solution_at_saturation_eV": 1.63, "change_of_volume_Å3_per_solute_atom": -11.6}, "ground_state": {"method": "r²SCAN", "program": "dft", "energy_above_hull_meV_per_atom": 0, "magnetic_order": "none"}, "notes_on_the_results": {"notes": ["Its heat of solution is −0.29 eV, counted from fcc Rh (space group Fm-3m), so dissolving it gives off heat. At saturation the heat is 1.63 eV, with a chemical potential, counted from the element at 0 K, of −1.92 eV for Rh, in equilibrium with solid Hf₂Rh from the Materials Project. The higher that is, the less dissolves.", "Relaxing moves the nearest atoms: 12 Hf by 0.05 Å inwards on average. By the cell's stress and the host's bulk modulus, each atom of Rh would shrink the crystal by 11.6 Å³, or 52% of a mean atom's volume. For the fixed cell's strain, 0.03 eV has been taken off its energy there. The Rh has next to no moment.", "The remaining notes are on the crystal's structure and ground state.", "Learned potentials relaxed some other structures of this formula and put them higher, and DFT didn't calculate them, so one may still be lower."]}, "run_times": {"this_property": ["Choice of a supercell: 3 s on 16 vCPUs (Intel Xeon).", "r²SCAN single point, 3 runs (2 atoms, 3,888 k-points): 6 to 7 s each on 4 vCPUs (AMD EPYC), summing to 20 s.", "r²SCAN single point, 2 runs (48 atoms): 2.1 min (3×3×3 k-mesh, spin-polarised) and 2.6 min (162 k-points) on 16 vCPUs (AMD EPYC).", "r²SCAN relaxation in a fixed cell, 2 runs (48 atoms, 3×3×3 k-mesh): 87 s (5 steps) and 92 s (4 steps) on 16 vCPUs (AMD EPYC).", "Together these used 2.1 vCPU-hours.", "Its runs, timed or not, include those on the perfect crystal, but not any shared ones behind its elements' energies and its competing phases."]}}